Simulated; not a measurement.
{"property": "capture of carriers at a defect's level", "host": "wurtzite AlN", "formula": "AlN", "space_group": "P6_3mc", "defect": "Y on a site of Al next to a vacancy of Al", "symbol": "Y_Al–v_Al", "level": "(0/-1)", "series": ["Capture at the levels of Y_Al–v_Al in wurtzite AlN", "Capture at the (0/-1) level of Y_Al in wurtzite AlN, alone and with a neighbouring defect", "Capture at the (0/-1) level of v_Al in wurtzite AlN, alone and with a neighbouring defect"], "method": "Every value is calculated by DFT, and not measured, in our plane-wave PAW DFT code. Each is under its method's name: the screened hybrid HSE06; DD-r²SCAN, which is r²SCAN with a share of 1/ε∞ = 0.236 of unscreened exact exchange; the middle-range hybrid HISS; or plain r²SCAN, whose gap is too narrow. The cell has 160 sites, on r²SCAN's lattice, with one mean-value k-point and smooth cutoffs centred on 480 eV (HSE06 and HISS) and 510 eV (DD-r²SCAN and r²SCAN). Each charge's start came from a search of many sites, shapes and spins in r²SCAN and HSE06, on an earlier build, or from further HSE06 relaxations that bettered it. HSE06 relaxed those starts. To find two states that a downhill path joins, one charge's structure is then given the other charge and relaxed. Each method relaxed both states at those spins, and followed each along the line through the minima, with closed shells kept unpolarised. Lower electronic states were searched for at both minima's structures, and not at the other points. The points take a looser SCF tolerance than the default, which moved a test's energy by under 0.2 meV. Where the carrier leaves its orbital on the defect, the difference of the two curves is extended as a straight line. Levels have Kumagai and Oba's correction (Phys. Rev. B 89, 195205), and count from that method's own band edges. The ions beyond the cell are added, as a second vibration that a point charge displaces, to the relaxation energies, Huang–Rhys factors, light, barriers and cross-sections. Cross-sections follow Alkauskas, Yan and Van de Walle (Phys. Rev. B 90, 075202), on each method's anharmonic curves. All take HSE06's electron–phonon coupling with the bands within 26 meV of the edge, uncorrected for the cell's charge, and a point charge's Sommerfeld factor at HSE06's harmonic mean mass. That analysis is by our own code. There is no spin–orbit coupling, dispersion term, vibrational entropy or narrowing of the gap by vibrations.", "lab_check": {"result": "This kind missed most of the marks that were set before it was compared with measurements. Only its levels passed. The figures are HSE06's, mostly for Si, Ge and GaN, and no gate oxide or silicon nitride was checked.", "levels": "Passed in HSE06 and DD-r²SCAN, and missed in the other two. 55 of 57 were found, and missed by 0.13 eV on average (10% of the gap), and by up to 0.67. DD-r²SCAN's missed by 0.13, HISS's by 0.18 and r²SCAN's by 0.28. Differences within a host missed by 0.14 eV, which is 90% of their mean size, though those over 0.2 eV had the right sign in 93% of pairs. The only three in oxides (Ga₂O₃ and ZnO) were all about 0.4 eV too shallow (34 to 71% of their depth). HSE06's gaps of GaN and AlN are 8% too narrow, and the other hybrids' 5 to 16% too wide. Oxides' gaps may be further off.", "relaxation_energies": "Missed. 20 were too large by 0.17 eV on average (53% of the measured mean), as an offset and not a factor, and the other hybrids' were larger still. In GaN about 0.07 eV of that comes from how the measured ones are defined. Changes within a host were good to 28%, and those over 0.1 eV had the right sign in 96% of pairs. Ten phonon energies were 37% too low, largely as they leave out the ions beyond the cell.", "light": "Missed. All 16 energies were too low, by 0.45 eV on average (17%; DD-r²SCAN's missed by 12% and HISS's by 11%) and by up to 1.3 in ZnO, though changes over 0.2 eV within a host all had the right sign. Ten widths in GaN were within 11% on average, but their order was unreliable.", "cross_sections": "Missed badly. 30 of 44 got a value. The 16 that release under three times their relaxation energy were off by a median factor of 10, and by up to 10⁵. The other 14 were off by a median factor of about 6,000, and by up to 10¹⁰ or more, nearly all too low, as were all 7 at attractive centres.", "barriers": "Missed. The cross-sections' own had a value for only 11, which missed by 0.02 eV on average, or as much as their size. Of the 16 classical barriers on the curves, 8 were under 0.1 eV, and the rest were 0.12 to 2.3 eV. So a high barrier or a small cross-section here doesn't show that the real capture is slow."}, "known_error": "A random sample, of 69 levels of 25 defects, was repeated in HSE06 in a cell about twice as large, at one k-point. In gaps over 2 eV the levels moved by 0.3% of the gap on average, the relaxation energies by 1.5% of their mean and the barriers by 5% of theirs. In narrower gaps those were 1.3%, 7% and 27%, the last mostly in a few cases. Cross-sections typically moved under twofold, but at worst by over 10⁵ (in Ge). By the later, fuller set of those repeats, about one in nine distances between the minima, and one in seven Huang–Rhys factors, moved by 10% or more. Searching 26 crossings in all coordinates changed their barriers by about 20% of their mean, and lowered 5 by over 0.1 eV. In a small cell, VASP's HSE06 repeated 172 sums of the two relaxation energies to 0.3% of their mean in the wider gaps, and to 0.5% in the narrower. In one more it ended in another electronic state, and was 55% higher. A barrier that rests on an extended curve is rough. Searching 61 defects again, with three times the random moves, found a lower state at 7 of their 183 stable charges (4%).", "definitions": "Q is the mass-weighted distance along the straight line from the higher charge's minimum (x = 0) to the lower's (x = 1). A charge's relaxation energy is its energy at the other's structure above its own minimum. Its phonon energy is from the cell's curvature along Q about that minimum, and its Huang–Rhys factor counts the phonons in its relaxation. A barrier on the curves is the least classical energy at which the two states meet, with the carrier at its band's edge. Tunnelling or a crossing off the line can make a real activation energy far lower, and a repulsive centre's field adds to it. Marcus's is (released − λ)²/4λ, for the mean relaxation energy λ, where the two are within twofold. A capture is inverted if it releases more than the final charge's relaxation energy. Light's energies are vertical ones, between the level and that band's edge. They're given where they lie in the gap and both charges keep the carrier on the defect, and don't show that it glows. A width is at half height, for a Gaussian. It takes one vibration along the line for all those in the cell, and so is narrower than they would give wherever soft and stiff ones both take part. A cross-section is for direct capture by many phonons alone, into one final structure, and is the coefficient over √(3kT/m), with the density-of-states mass. It leaves out capture through excited or hydrogen-like states, other vibrations, Auger capture and light, so a real one can be far larger. The carrier is taken to be in its band, though many oxides trap holes by themselves. A host's atom between the sites, with an empty site beside it, has sometimes just swung aside by about 1 Å, with its bonds whole. A small v is a vacancy.", "notes_with_values_in_HSE06_unless_they_name_another_method": ["Some of these results are doubtful; see the notes after them."], "band_gap_eV": {"HSE06": 5.59, "DD-r²SCAN": 6.65, "HISS": 6.62, "r²SCAN": 4.91}, "level_above_valence_band_eV": {"HSE06": 1.67, "DD-r²SCAN": 2.26, "HISS": 2.23, "r²SCAN": 1.14}, "distance_between_the_minima_u½Å": {"HSE06": 1.32, "DD-r²SCAN": 1.22, "HISS": 1.21, "r²SCAN": 1.71}, "longest_move_of_an_atom_Å": {"HSE06": 0.15, "DD-r²SCAN": 0.12, "HISS": 0.1, "r²SCAN": 0.15}, "part_of_each_relaxation_energy_from_ions_beyond_the_cell_eV": 0.2, "states": [{"charge": 0, "net_spin_μB": 3, "structure_in_HSE06": "One Y lies 0.37 Å from a 4-fold site of Al, with 5 N at 2.15 to 2.61 Å. A 4-fold site of Al is empty, 2.74 Å from the Y.", "relaxation_energy_eV": {"HSE06": 0.52, "DD-r²SCAN": 0.63, "HISS": 0.72, "r²SCAN": 0.43}, "phonon_energy_meV": {"HSE06": 40, "DD-r²SCAN": 50, "HISS": 55, "r²SCAN": 26}, "Huang_Rhys_factor": {"HSE06": 9.8, "DD-r²SCAN": 10.0, "HISS": 11.0, "r²SCAN": 11.0}}, {"charge": -1, "net_spin_μB": 2, "structure_in_HSE06": "One Y lies 0.44 Å from a 4-fold site of Al, with 5 N at 2.10 to 2.59 Å. A 4-fold site of Al is empty, 2.65 Å from the Y.", "relaxation_energy_eV": {"HSE06": 0.5, "DD-r²SCAN": 0.61, "HISS": 0.71, "r²SCAN": 0.51}, "phonon_energy_meV": {"HSE06": 40, "DD-r²SCAN": 51, "HISS": 57, "r²SCAN": 31}, "Huang_Rhys_factor": {"HSE06": 9.4, "DD-r²SCAN": 9.9, "HISS": 11.0, "r²SCAN": 12.0}}], "electron_capture": {"reaction": "Y_Al–v_Al(0) + e⁻ → Y_Al–v_Al(-1)", "centre": "neutral", "energy_released_eV": {"HSE06": 3.92, "DD-r²SCAN": 4.39, "HISS": 4.39, "r²SCAN": 3.76}, "barrier_rests_on_an_extended_curve_in": "HSE06, DD-r²SCAN, HISS and r²SCAN", "barrier_on_the_curves_eV": {"HSE06": "over 2.5", "DD-r²SCAN": "over 2.5", "HISS": "over 2.5", "r²SCAN": "over 2.5"}, "Marcus's_barrier_eV": {"HSE06": "over 2.5", "DD-r²SCAN": "over 2.5", "HISS": "over 2.5", "r²SCAN": "over 2.5"}, "emitted_light_eV": {"HSE06": 3.42, "DD-r²SCAN": 3.78, "HISS": 3.68, "r²SCAN": 3.25}, "its_width_at_0_K_eV": {"HSE06": 0.42, "DD-r²SCAN": 0.46, "HISS": 0.49, "r²SCAN": 0.43}, "absorbed_light_that_frees_the_carrier_eV": {"HSE06": 4.45, "DD-r²SCAN": 5.02, "HISS": 5.11, "r²SCAN": 4.19}, "doubts_on_the_cross_section": "In HSE06 the capture releases over three times its relaxation energy, where one vibration gives far too little, and other routes usually take over.", "direct_multiphonon_cross_section_at_300_K_cm²": {"HSE06": "under 1e-24", "DD-r²SCAN": "under 1e-24", "HISS": "under 1e-24", "r²SCAN": "under 1e-24"}, "in_HSE06": {"coupling_eV_per_u½Å": 0.025, "coupling_taken_at": "Y_Al–v_Al(-1)", "Sommerfeld_factor_at_300_K": 1.0}}, "hole_capture": {"reaction": "Y_Al–v_Al(-1) + h⁺ → Y_Al–v_Al(0)", "centre": "attractive", "energy_released_eV": {"HSE06": 1.67, "DD-r²SCAN": 2.26, "HISS": 2.23, "r²SCAN": 1.14}, "barrier_rests_on_an_extended_curve_in": "DD-r²SCAN and HISS", "barrier_on_the_curves_eV": {"HSE06": 0.77, "DD-r²SCAN": 1.32, "HISS": 0.95, "r²SCAN": 0.42}, "Marcus's_barrier_eV": {"HSE06": 0.66, "DD-r²SCAN": 1.08, "HISS": 0.8, "r²SCAN": 0.24}, "emitted_light_eV": {"HSE06": 1.15, "DD-r²SCAN": 1.63, "HISS": 1.51, "r²SCAN": 0.71}, "its_width_at_0_K_eV": {"HSE06": 0.44, "DD-r²SCAN": 0.49, "HISS": 0.53, "r²SCAN": 0.39}, "absorbed_light_that_frees_the_carrier_eV": {"HSE06": 2.17, "DD-r²SCAN": 2.87, "HISS": 2.93, "r²SCAN": 1.66}, "doubts_on_the_cross_section": "In HSE06 the capture releases over three times its relaxation energy, where one vibration gives far too little, and other routes usually take over. With the coupling at Y_Al–v_Al(-1) instead, HSE06 gives 1.3e-20 cm². An attractive centre often captures much faster through its hydrogen-like states.", "direct_multiphonon_cross_section_at_300_K_cm²": {"HSE06": 1.5e-18, "DD-r²SCAN": 2.7e-21, "HISS": 6.4e-20, "r²SCAN": 2.6e-16}, "its_range_among_the_hybrids_in_decades": 2.7, "in_HSE06": {"coupling_eV_per_u½Å": 0.018, "coupling_taken_at": "Y_Al–v_Al(0)", "Sommerfeld_factor_at_300_K": 16.0, "coefficient_at_300_K_cm³_per_s": 1.4e-11, "cross_section_cm²": {"150 K": 1.5e-18, "450 K": 2.5e-18}, "its_activation_energy_near_300_K_eV": 0.02}}, "agreement_between_methods": {"the_level_lies": {"in the gap's lower half": "HSE06, DD-r²SCAN, HISS and r²SCAN"}, "the_lower_barrier_on_the_curves_is": {"the hole's": "HSE06, DD-r²SCAN, HISS and r²SCAN"}, "the_electron's_capture_is": {"inverted": "HSE06, DD-r²SCAN, HISS and r²SCAN"}, "the_hole's_capture_is": {"inverted": "HSE06, DD-r²SCAN, HISS and r²SCAN"}, "range_of_λ_among_the_hybrids_as_percent_of_its_mean": 33}, "atoms_in_HSE06": {"orbital_that_takes_the_carrier": "By Löwdin's projections at x = 0.5 and one k-point, which can make like atoms differ, it has 38% on N2 (mostly p), 16% on N1 (mostly p), 10% on N5 (mostly p) and 8% on N3 (mostly p), and 3% on the half of the atoms that is furthest from the defect.", "bonds_and_near_distances_that_change_most_Å_from_0_to_-1": ["N2–N5 3.298 → 3.159", "N3–N2 3.294 → 3.161", "N2–Y1 2.157 → 2.099", "N7–Y1 2.315 → 2.365", "N1–N5 3.490 → 3.538", "N2–Al3 1.823 → 1.784", "N2–Al2 1.822 → 1.785", "Al1–N1 1.896 → 1.862", "N8–Al2 1.891 → 1.921"], "shortest_distances_between_a_vacancy's_neighbours_Å": ["N–N 3.29 → 3.16 (3.07 in the perfect crystal)", "N–N 3.30 → 3.16 (3.07 in the perfect crystal)", "N–N 3.48 → 3.44 (3.07 in the perfect crystal)", "N–N 3.47 → 3.51 (3.11 in the perfect crystal)", "N–N 3.49 → 3.54 (3.11 in the perfect crystal)", "N–N 3.53 → 3.52 (3.11 in the perfect crystal)"], "columns": "atom | place at x = 0, in Å from the defect's middle | move to x = 1, in Å | moments at x = 0 and 1, in μB | Bader charges likewise", "nearest_atoms": ["Y1 | 0.74 -0.43 1.06 | -0.06 0.03 -0.05 | 0.03 0.01 | 2.04 2.02", "N1 | 0.96 -0.55 -1.53 | 0.05 -0.03 -0.02 | 0.16 0.01 | -2.28 -2.39", "N2 | -1.12 0.66 1.00 | -0.01 0.00 -0.15 | 0.68 0.21 | -1.69 -2.10", "N3 | -2.50 -0.58 -1.72 | 0.00 0.01 0.01 | 0.71 0.67 | -1.77 -1.81", "N4 | 2.61 0.59 0.74 | -0.01 0.00 0.00 | 0.00 0.00 | -2.35 -2.37", "N5 | -0.75 2.48 -1.72 | -0.01 -0.01 0.02 | 0.72 0.66 | -1.77 -1.82", "N6 | 0.81 -2.57 0.74 | 0.00 0.00 0.00 | 0.00 0.00 | -2.36 -2.37", "N7 | 0.79 -0.45 3.38 | 0.00 0.00 -0.01 | 0.01 0.00 | -2.38 -2.40", "Al1 | 0.81 -0.46 -3.42 | 0.02 -0.01 0.02 | 0.01 0.00 | 2.48 2.48", "Al2 | -2.46 -0.48 1.46 | 0.05 0.05 -0.03 | 0.04 0.01 | 2.48 2.48", "Al3 | -0.81 2.39 1.46 | -0.02 -0.07 -0.03 | 0.04 0.01 | 2.48 2.48", "N8 | -2.29 -2.26 0.85 | 0.00 0.01 0.01 | 0.00 0.00 | -2.49 -2.49"]}, "curves_in_HSE06": {"columns": "x | Q in u½Å | the cell's energy in eV above its own minimum, of Y_Al–v_Al(0) | of Y_Al–v_Al(-1). Brackets mark a point that the curve leaves out, as one charge's electrons are changing their state there or before it, and a dash one that wasn't obtained.", "points": ["-2.72 | -3.59 | 2.597 | (3.882)", "-2.00 | -2.64 | 1.400 | (2.487)", "-1.32 | -1.74 | 0.604 | 1.481", "-0.65 | -0.86 | 0.145 | 0.771", "0.00 | 0.00 | 0.000 | 0.301", "0.25 | 0.33 | 0.021 | 0.174", "0.50 | 0.66 | 0.083 | 0.079", "0.75 | 0.99 | 0.184 | 0.020", "1.00 | 1.32 | 0.323 | 0.000", "1.66 | 2.20 | 0.864 | 0.149", "2.32 | 3.07 | 1.644 | 0.607", "3.00 | 3.96 | (2.670) | 1.403", "3.70 | 4.90 | – | 2.602"]}, "repeats": {"HSE06_in_72_sites_at_one_k_point": {"level_above_valence_band_eV": 1.67, "distance_u½Å": 1.25, "relaxation_energies_eV": [0.53, 0.51], "barriers_eV": {"electron": "over 2.5", "hole": 0.72}, "sum_of_that_cell's_own_two_relaxation_energies_at_those_structures_eV": {"HSE06 in our DFT code": 0.51, "HSE06 in VASP 6.6.1, at 600 eV": 0.504, "the RPA on HSE06's orbitals, in our DFT code, for which one k-point is rough, above all in a narrow gap": 0.421}}, "HSE06_in_320_sites_at_one_k_point": {"level_above_valence_band_eV": 1.66, "distance_u½Å": 1.43, "relaxation_energies_eV": [0.52, 0.49], "barriers_eV": {"electron": "over 2.5", "hole": 0.77}, "cross_sections_at_300_K_cm²": {"electron": "under 1e-24", "hole": 3.3e-18}}, "hole's_barrier_in_HSE06_by_a_search_in_all_coordinates_eV": "0.63, by extrapolation"}, "host_crystal": {"primitive_cell_Å": ["3.1071 0.0000 0.0000", "-1.5536 2.6908 0.0000", "0.0000 0.0000 4.9789"], "supercell_matrix": [[-4, 0, 0], [1, -2, 2], [2, 5, 0]], "nearest_image_Å": 12.4, "means_over_directions_in_r²SCAN": {"optical_permittivity": 4.24, "static_permittivity": 8.23, "mean_longitudinal_optical_phonon_meV": 113}, "masses_of_one_band_and_valley_in_HSE06": {"electron": {"density_of_states": 0.3, "harmonic_mean": 0.3}, "hole": {"density_of_states": 1.6, "harmonic_mean": 0.64}}}, "notes_on_the_results": {"notes_with_values_in_HSE06_unless_they_name_another_method": ["In the search for starts Y_Al–v_Al(0) had another spin within 0.1 eV, so its spin is undecided.", "In HSE06 and DD-r²SCAN the carrier moves to other atoms on the way to the conduction band, and the curves follow it. Its first orbital might give a lower barrier."]}, "run_times": ["HSE06 relaxation and search for lower electronic states in our DFT code, 3 runs (159 atoms): 24 to 28 s each on one H100.", "HSE06 in our DFT code: both charges' relaxations, the points of both curves, and the searches for lower electronic states, 3 runs (71 to 319 atoms): 79 to 494 s each on one H100.", "HSE06 relaxation of the perfect supercell, and band edges in the primitive cell, in our DFT code, 3 runs (72 to 320 atoms): 11 to 24 s each on one H200.", "HSE06 electron–phonon couplings with the band edges in our DFT code, 2 runs (159 to 319 atoms): 111 to 351 s each on one H100.", "DD-r²SCAN in our DFT code: both charges' relaxations, the points of both curves, and the searches for lower electronic states (159 atoms): 195 s on one H100.", "DD-r²SCAN relaxation of the perfect supercell, and band edges in the primitive cell, in our DFT code (160 atoms): 17 s on one H200.", "HISS in our DFT code: both charges' relaxations, the points of both curves, and the searches for lower electronic states (159 atoms): 196 s on one H100.", "HISS relaxation of the perfect supercell, and band edges in the primitive cell, in our DFT code (160 atoms): 34 s on one H200.", "r²SCAN in our DFT code: both charges' relaxations, the points of both curves, and the searches for lower electronic states (159 atoms): 788 s on 32 vCPUs (AMD EPYC 9755).", "r²SCAN relaxation of the perfect supercell, and band edges in the primitive cell, in our DFT code (160 atoms): 12 s on one H200.", "HSE06 search for the two states' crossing in all coordinates, in our DFT code (159 atoms): 244 s on one H100.", "two points in the RPA on HSE06's orbitals in our DFT code, in the small cell, 2 runs (71 atoms): 134 s each on one H100."]}